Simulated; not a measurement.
{"formula": "LiMnTiO4", "space_group": "C2/c", "property": "Bader charges", "method": {"name": "r²SCAN+U (U = 1.7 eV on Mn and 1.4 eV on Ti), with Bader's analysis of the density", "program": "our DFT code", "known_error": "In our tests on over 100 crystals, our DFT code's and VASP's mean charges of an element differed by 0.01 e in the median, and by about 0.3 e at most, in perchlorates, where our DFT code's match a calculation with all the electrons."}, "notes": ["A Bader charge is not an oxidation state: in a salt it's usually smaller, and in an alloy it also counts how the atoms share the space.", "Our own script averages the atoms' charges, and gives any maximum of the density on a bond between two like atoms of a non-metal or metalloid to those atoms.", "The remaining notes are on the crystal's structure and ground state.", "In our tests on oxides, the gap in r²SCAN with a U missed measured ones by 0.5 eV on average, and was about as often too wide as too narrow.", "r²SCAN+U can choose the wrong magnetic order, or give one to a crystal that really has none.", "With a U, an order of the d orbitals can distort a crystal far more than it really does."], "caution": "The crystal's structure or ground state is in some doubt; see the notes after the results.", "structure": {"cell": {"a": 8.198, "b": 8.232, "c": 5.969, "beta": 132.54}, "sites": [["Li", "4e", 0, 0.3744, 0.25], ["Mn", "4c", 0.25, 0.25, 0], ["Ti", "4a", 0, 0, 0], ["O", "8f", 0.0186, 0.2338, 0.002], ["O", "8f", 0.2189, 0.0113, 0.9567]], "relaxed_in": "r²SCAN+U (U = 1.7 eV on Mn and 1.4 eV on Ti)", "starting_structure": "a calculated one from the Materials Project"}, "values": {"mean_charges_e": {"Li": 0.91, "Mn": 1.81, "Ti": 2.36, "O": -1.27}, "mean_basin_volumes_Å3": {"Li": 3.3, "Mn": 7.9, "Ti": 6.8, "O": 14.0}}, "ground_state": {"method": "r²SCAN+U", "program": "our DFT code", "energy_above_hull_meV_per_atom": 27, "magnetic_order": "antiferromagnetic"}, "notes_on_the_results": {"notes": ["The remaining notes are on the crystal's structure and ground state.", "The crystal's relaxation began in space group Imma with 14 atoms in the primitive cell, and didn't keep that symmetry.", "Against the structure on which the magnetic orders were first compared, the lowest one's relaxation strains the crystal by up to 4.2% and shifts atoms by up to 0.11 Å."]}, "run_times": {"this_property": ["Our DFT code, r²SCAN+U single point with Bader charges (28 atoms, 180 k-points, spin-polarised): 3.5 min on 16 vCPUs (Intel Xeon)."]}}